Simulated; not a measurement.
{"formula": "YTaPd2Sn2", "space_group": "Pmn2_1", "property": "electric field gradients and quadrupole couplings", "method": {"name": "r²SCAN", "program": "dft", "known_error": "In our tests on 74 crystals, 83 quadrupole couplings of various elements lay typically 10% from the measured ones, and within 25% four times in five, though small ones can be far off."}, "notes": ["The gradients are for atoms at rest. Vzz is the tensor's principal value of largest size. A coupling is the size of eQVzz/h, for the isotope's tabulated quadrupole moment Q (Stone, IAEA, INDC(NDS)-0833, 2021). A site's number counts its element's sites in the structure's order.", "Spin–orbit coupling is left out, which can move the gradients at and beside Ta and Sn. In our tests it moved some heavy elements' by next to nothing, and Bi's in Bi₂Se₃ by over half.", "The remaining notes are on the crystal's structure and ground state.", "In an intermetallic compound, boride, carbide or silicide of a transition metal, the gap in r²SCAN can be too wide as well as too narrow."], "caution": "Some of these results are doubtful; see the notes after them.", "structure": {"cell": {"a": 4.489, "b": 9.04, "c": 6.424}, "sites": [["Y", "2a", 0, 0.1213, 0], ["Ta", "2a", 0, 0.6233, 0.0044], ["Pd", "2a", 0, 0.3905, 0.2642], ["Pd", "2a", 0, 0.8535, 0.2375], ["Sn", "2a", 0, 0.1339, 0.4928], ["Sn", "2a", 0, 0.6214, 0.5169]], "relaxed_in": "r²SCAN", "starting_structure": "a calculated one from the Open Quantum Materials Database"}, "values": {"sites": {"Y": {"Vzz_1e21_V_per_m2": 2.17, "asymmetry": 0.88}, "Ta": {"Vzz_1e21_V_per_m2": 6.03, "asymmetry": 0.85, "Vzz_axis": "at 66° to its shortest bond (to Pd)", "isotope": "181Ta", "quadrupole_coupling_size_MHz": 462, "highest_NQR_line_MHz": 91.3}, "Pd1": {"Vzz_1e21_V_per_m2": null}, "Pd2": {"Vzz_1e21_V_per_m2": null}, "Sn1": {"Vzz_1e21_V_per_m2": 2.43, "asymmetry": 0.34}, "Sn2": {"Vzz_1e21_V_per_m2": -3.2, "asymmetry": 0.71}}}, "ground_state": {"method": "r²SCAN", "program": "dft", "energy_above_hull_meV_per_atom": 45, "magnetic_order": "none"}, "notes_on_the_results": {"notes": ["In 10²¹ V/m², Vzz comes out as −1.75 (asymmetry 0.74) at Pd1 and +6.68 (asymmetry 0.13) at Pd2. That isn't given as a value, since it's what is left of large parts that cancel, on which our codes have disagreed.", "By Löwdin's projections, Ta's d orbitals hold 3.82 electrons, and dxy + dx²−y² − (dxz + dyz)/2 − dz² is +0.08, with z along the axis of Vzz. These counts move charge from anions to cations, so they compare only between sites with like neighbours, and to about 0.03 electron. A positive imbalance makes Vzz more positive, but uneven p orbitals, which aren't counted, often outweigh it.", "Where the asymmetry is near 1, Vzz's sign and axis say little."]}, "run_times": {"this_property": ["r²SCAN single point with electric field gradients (12 atoms, 140 k-points): 39 s on 4 vCPUs (Intel Xeon).", "r²SCAN single point (12 atoms, 140 k-points): 58 s on 4 vCPUs (Intel Xeon).", "Together these used 6.5 vCPU-minutes."]}}